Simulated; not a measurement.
{"formula": "MnNb4Te8", "space_group": "P6_3/mmc", "property": "altermagnetism and spin splitting", "method": {"name": "r²SCAN+rVV10", "program": "dft", "known_error": "Its classing of a given order agreed with a second analysis for all 137 antiferromagnets in our tests, and r²SCAN overstated the largest splitting by 40% in the one metal that we set against photoemission (Yang et al., arXiv:2405.12575)."}, "notes": ["These values belong to the calculated collinear order, which may well not be the real one, and another order would have others.", "In the calculated order, spins are opposed in all of the Mn–Mn pairs at 6.93 Å and in none at 7.45 Å. The real crystal's pattern can be another.", "The remaining notes are on the crystal's structure and ground state.", "r²SCAN+rVV10 can give a metal moments that are too large, or that the real one lacks, and can choose the wrong order."], "structure": {"cell": {"a": 7.454, "c": 13.857}, "sites": [["Mn", "2a", 0, 0, 0], ["Nb", "2b", 0, 0, 0.25], ["Nb", "6h", 0.4853, 0.9706, 0.25], ["Te", "4f", "1/3", "2/3", 0.1093], ["Te", "12k", 0.1701, 0.3402, 0.6238]], "relaxed_in": "r²SCAN+rVV10", "starting_structure": "a guess, made by putting other elements into another crystal's structure, and relaxing or resizing it with learned potentials"}, "values": {"is_altermagnet": true, "largest_spin_moment_within_a_sphere_μB": 4.15, "wave_type": "g", "mean_splitting_in_the_top_1_eV_of_filled_states_eV": 0.014, "mean_splitting_in_the_bottom_1_eV_of_empty_states_eV": 0.018, "largest_splitting_in_those_filled_states_eV": 0.125, "largest_spin_polarisation_of_a_current_percent": 0, "is_clearly_below_other_sorts_of_order": false, "best_other_order_less_best_altermagnet_meV_per_magnetic_atom": 1.8}, "ground_state": {"method": "r²SCAN+rVV10", "program": "dft", "energy_above_hull_meV_per_atom": 0, "magnetic_order": "antiferromagnetic"}, "notes_on_the_results": {"notes": ["It is an altermagnet, of g-wave type. No translation or inversion takes one spin's atoms to the other's, but a sixfold screw rotation does. So the two spins' bands are split, with a sign that changes across four surfaces through Γ. Of the orders that were searched, the best that isn't an altermagnet lies 4.2 meV per Mn higher. That compares the best order of each sort on the structure and k-points of the search's rougher runs, and so leaves out what each gains by relaxing. An order that alternates from cell to cell is no altermagnet. For each of the 3 distinct ways to double the cell, the one that is most like this order was also run, with no atom moved from this order's own relaxed structure. The lowest of those, which alternates across the (001) planes, lies within 4 meV per Mn of it, which is too close to rank. The energy that is given for the best other order counts the lowest of the doubled cells too.", "The splittings leave out spin–orbit coupling, and are between each band and the same band of the other spin at its k-point. A mean splitting is over a mesh of 251 k-points that is skewed to keep off the planes where symmetry allows no splitting. The largest splitting found in the top 1 eV of the filled states is 0.13 eV, between −0.64 and −0.51 eV from the Fermi level, at a point near k = (0.2, 0.01, 0.23). Bands are paired in order of energy, which understates a splitting where they cross. By its symmetry, a current is unpolarised in every direction. Here k is in the reciprocal axes of the conventional cell."]}, "run_times": {"this_property": ["r²SCAN+rVV10 single point with band energies (26 atoms, 196 k-points, bands at 125 k-points, spin-polarised): 4.0 min on 16 vCPUs (Intel Xeon).", "r²SCAN+rVV10 single point, 4 runs (spin-polarised): from 52 s (26 atoms, 144 k-points) to 5.3 min (52 atoms, 72 k-points) on 16 vCPUs (Intel Xeon), summing to 11 min.", "Together these used 4.0 vCPU-hours."]}}